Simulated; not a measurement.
{"formula": "LaAcAs2", "space_group": "R-3m", "property": "band gap", "method": {"name": "HSE06, without phonons or spin–orbit coupling, but for the values that name the coupling", "program": "dft", "known_error": "In our tests on 27 semiconductors to which it gave under 1 eV, HSE06 missed the measured gap by 0.2 eV on average."}, "notes": ["The change that spin–orbit coupling makes to the gap is from HSE06 made self-consistent with it.", "The gap with the coupling is the one to compare with measurement.", "In our tests on 16 gaps under 4 eV, HSE06 with the coupling was 0.2 eV narrower than measured on average, and it can be 1 eV narrower in an ionic crystal.", "Coordinates of k are in the reciprocal axes of the conventional cell."], "values": {"band_gap_eV": 0.2, "gap_type": "indirect", "valence_top_at": "Γ", "conduction_bottom_at": "zone-boundary point k = (0, 0.5, 1)", "least_direct_gap_eV": 0.58, "least_direct_gap_at": "zone-boundary point k = (0, 0.5, 1)", "band_gap_with_spin_orbit_eV": 0.06, "least_direct_gap_with_spin_orbit_eV": 0.35}, "structure": {"cell": {"a": 4.452, "c": 21.817}, "sites": [["La", "3a", 0, 0, 0], ["Ac", "3b", 0, 0, 0.5], ["As", "6c", 0, 0, 0.2532]], "relaxed_in": "r²SCAN+rVV10", "starting_structure": "a calculated one from the Alexandria database"}, "ground_state": {"method": "r²SCAN+rVV10", "program": "dft", "energy_above_hull_meV_per_atom": 7, "band_gap_eV": 0.14, "band_gap_with_spin_orbit_eV": 0.0, "magnetic_order": "none"}, "run_times": {"this_property": ["HSE06 single point (4 atoms, 108 k-points): 18 s on 16 vCPUs (Intel Xeon).", "HSE06 single point with band energies, 3 runs (4 atoms, 108 k-points): from 13 s (bands at 6 k-points) to 34 s (bands at 11 k-points) on 16 vCPUs, summing to 70 s.", "HSE06+SOC single point (4 atoms, 108 k-points): 67 min on 16 vCPUs (Intel Xeon).", "HSE06+SOC single point with band energies, 2 runs (4 atoms, 108 k-points, bands at 5 k-points): 6.2 to 9.0 min each on 32 vCPUs.", "Together these used 26 vCPU-hours."]}}